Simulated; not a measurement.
{"formula": "Ba2SnGeTe5", "space_group": "Cmc2_1", "property": "plasma frequency and Fermi velocity", "method": {"name": "r²SCAN+rVV10", "program": "The DFT code and BoltzTraP2 26.3.1", "known_error": "In our tests on 28 metals, its plasma frequencies missed the measured ones by 13% in the median and were mostly too high, most of all in the magnets Fe and FeSn, at 1.7 and 2.6 times the measured."}, "notes": ["BoltzTraP2 interpolated the bands from 165 irreducible k-points. The sums over the Fermi surface are at 300 K, without spin–orbit coupling. The plasma frequency is Drude's, unscreened. All electrons are taken to have one mean free path λ, which isn't calculated. Correlations that make electrons heavier are left out."], "caution": "The crystal's structure or ground state is in some doubt; see the notes after the results.", "structure": {"cell": {"a": 4.604, "b": 20.095, "c": 13.869}, "sites": [["Ba", "4a", 0, 0.1217, 0], ["Ba", "4a", 0, 0.1227, 0.3594], ["Sn", "4a", 0, 0.2057, 0.6565], ["Ge", "4a", 0, 0.436, 0.2596], ["Te", "4a", 0, 0.0355, 0.6622], ["Te", "4a", 0, 0.2954, 0.0113], ["Te", "4a", 0, 0.3127, 0.3204], ["Te", "4a", 0, 0.3502, 0.6789], ["Te", "4a", 0, 0.5004, 0.4219]], "relaxed_in": "r²SCAN+rVV10", "starting_structure": "a calculated one from the Alexandria database"}, "values": {"plasma_frequency_eV": 1.21, "rms_fermi_velocity_1e5_m_per_s": 3.27, "resistivity_times_mean_free_path_1e-16_ohm_m2": 118, "lowest_plasma_frequency_eV": 0.95, "highest_plasma_frequency_eV": 1.56, "resistivity_times_mean_free_path_along_best_axis_1e-16_ohm_m2": 77.2, "resistivity_times_mean_free_path_along_worst_axis_1e-16_ohm_m2": 209}, "ground_state": {"method": "r²SCAN+rVV10", "program": "dft", "energy_above_hull_meV_per_atom": 25, "magnetic_order": "none"}, "notes_on_the_results": {"notes": ["The plasma frequency is 1.56 eV along a, 1.04 along c and 0.95 along b, with a root mean square of 1.21. On their own k-mesh, these sums have 0.19 states per eV and atom at the Fermi level.", "The resistivity times λ is 77.2 × 10⁻¹⁶ Ω m² along a, 131 along c and 209 along b, with a harmonic mean of 118.", "The remaining notes are on the crystal's structure and ground state.", "The crystal's relaxation moved far from the starting structure."]}, "run_times": {"this_property": ["r²SCAN+rVV10 single point with band energies, 5 runs (18 atoms, 80 k-points): from 33 s (bands at 28 k-points) to 2.5 min (bands at 320 k-points) on 16 vCPUs (AMD EPYC), summing to 7.3 min.", "BoltzTraP2, band interpolation and Boltzmann transport, 3 runs (18 atoms, 4 bands): from 2 s (28 irreducible k-points) to 3 s (165 irreducible k-points) on 4 vCPUs (AMD EPYC), summing to 8 s.", "Together these used 1.9 vCPU-hours."]}}